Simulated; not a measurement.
{"formula": "YSc2AuN", "space_group": "P4/mmm", "property": "magnetic ground state among collinear orders", "method": {"name": "r²SCAN", "program": "dft", "known_error": "On metals with no moment on V to Ni or in an f shell in our tests, it told rightly whether a magnet has a net moment or is an antiferromagnet in 4 of 7, gave moments to 7 of 18 that have no magnetic order, and made weak magnets' moments several times too large. Its competing phases and elements may have used any of our builds. Put on one zero, their energies agreed within 0.13 meV per atom in nine of ten, but about one magnetic run in fifty ended in another state."}, "notes": ["The moments are spins alone, and a site's is that within a sphere whose radius is about 0.4 of its atom's shortest bond.", "The values with spin–orbit coupling rest on a further run, with no atom moved and the spins started along c. All the others leave it out."], "caution": "Some of these results are doubtful; see the notes after them.", "structure": {"cell": {"a": 4.383, "c": 4.78}, "sites": [["Y", "1a", 0, 0, 0], ["Sc", "2e", 0, 0.5, 0.5], ["Au", "1c", 0.5, 0.5, 0], ["N", "1b", 0, 0, 0.5]], "relaxed_in": "r²SCAN", "starting_structure": "a calculated one from the Alexandria database"}, "values": {"magnetic_order": "ferromagnetic", "kind_of_order_is_decided_in_this_method": true, "net_moment_μB_per_formula_unit": 0.93, "magnetisation_T": 0.12, "site_moments_μB": {"Y": 0.07, "Sc": 0.12, "Au": 0.06}, "spin_polarisation_at_fermi_level_percent": -6, "with_spin_orbit": {"net_spin_moment_μB_per_formula_unit": 0.77}, "without_it_on_the_same_k_points": {"net_spin_moment_μB_per_formula_unit": 0.83}, "list_of_orders": [{"order": "parallel spins", "energy_meV_per_magnetic_atom": 0}, {"order": "no moments", "energy_meV_per_magnetic_atom": 5.4}]}, "ground_state": {"method": "r²SCAN", "program": "dft", "energy_above_hull_meV_per_atom": 89}, "notes_on_the_results": {"notes": ["By their coarse meshes of k-points, the list's energies can be several meV off.", "The polarisation is averaged over about 0.1 eV, and is negative since it favours the minority spin.", "The pairs that N bridges at over 140° are Sc–N–Sc at 4.38 Å (180°); and Y–N–Y at 4.78 Å (180°). DFT often gives a metal weak moments that the real one lacks, so this one's may not be real.", "This is the lowest state found from seven collinear starts. The list's distances and energies, per Y or Sc or Au atom, are from rougher runs with fewer k-points, on the structure relaxed from parallel spins. With the two compared states relaxed and with the full k-points, the best other state lies 4.5 meV per Y or Sc or Au atom higher."]}}